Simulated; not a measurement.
{"formula": "C28H18Br4CuF2N2O2", "space_group": "C2", "property": "refractive index and optical absorption", "method": {"name": "r²SCAN+rVV10 by independent particles, moved to HSE06's gap, without excitons, local fields, phonons or spin–orbit coupling", "program": "dft", "known_error": "We have no test on magnets, and in our tests on 54 other crystals with direct gaps over 1.2 eV, it missed the refractive index measured below the gap by 3% on average."}, "notes": ["The onsets share the error of HSE06's gap. In our tests on nine magnetic oxides of copper, HSE06's gap was always wider than the measured one, by 1.4 eV on average.", "The remaining notes are on the crystal's structure and ground state.", "Without a U, the gap in r²SCAN+rVV10 of a compound with moments on an open d shell can be several times too narrow.", "r²SCAN+rVV10 can choose the wrong magnetic order, or give one to a crystal that really has none."], "caution": "Some of these results are doubtful; see the notes after them.", "structure": {"cell": {"a": 14.7, "b": 9.147, "c": 11.233, "beta": 122.2}, "sites": [["N", "4c", 0.0324, -0.0055, 0.8616], ["H", "4c", -0.0033, 0.5947, 0.6436], ["H", "4c", 0.019, 0.9262, 0.3431], ["H", "4c", 0.0442, 0.7455, 0.1186], ["H", "4c", 0.0862, 0.0795, 0.3303], ["H", "4c", 0.0854, 0.3333, 0.4784], ["H", "4c", 0.139, 0.9028, 0.819], ["H", "4c", 0.1816, 0.3557, 0.0299], ["H", "4c", 0.1964, 0.5999, 0.1449], ["H", "4c", 0.2369, 0.4842, 0.5071], ["Cu", "2a", 0, 0.066, 0], ["C", "4c", 0.0534, 0.9719, 0.2851], ["C", "4c", 0.0739, 0.5626, 0.7338], ["C", "4c", 0.0805, 0.4643, 0.8335], ["C", "4c", 0.1253, 0.7669, 0.2062], ["C", "4c", 0.1284, 0.9569, 0.8976], ["C", "4c", 0.1434, 0.877, 0.3021], ["C", "4c", 0.1678, 0.6166, 0.7514], ["C", "4c", 0.1669, 0.3167, 0.5665], ["C", "4c", 0.1782, 0.4279, 0.9509], ["C", "4c", 0.2098, 0.6841, 0.2203], ["C", "4c", 0.1877, 0.2121, 0.6667], ["C", "4c", 0.2261, 0.9851, 0.0298], ["C", "4c", 0.2285, 0.0765, 0.1345], ["C", "4c", 0.2477, 0.8994, 0.4166], ["O", "4c", 0.144, 0.1247, 0.1286], ["Br", "4c", 0.0466, 0.3778, 0.1948], ["Br", "4c", 0.1635, 0.7486, 0.6182], ["F", "4c", 0.1042, 0.1347, 0.6532]], "relaxed_in": "r²SCAN+rVV10", "starting_structure": "a measured one from the Crystallography Open Database"}, "values": {"refractive_index_at_long_wavelengths": 1.83, "electronic_permittivity": 3.36, "refractive_index_at_589_nm": 1.89, "refractive_index_at_589_nm_by_polarisation": {"along b": 1.74, "along c": 1.82, "perpendicular to the bc plane": 2.09}, "birefringence_at_long_wavelengths": 0.302, "birefringence_at_589_nm": 0.353, "abbe_number": 17, "onset_of_direct_absorption_at_1_per_μm_eV": 2.97, "onset_above_band_gap_eV": 0.01, "onset_of_direct_absorption_at_10_per_μm_eV": 3.92, "direct_absorption_at_589_nm_per_μm": 0, "efficiency_of_an_ideal_solar_cell_0.5_μm_thick_by_direct_absorption_percent": 1.8}, "ground_state": {"method": "r²SCAN+rVV10", "program": "dft", "energy_above_hull_meV_per_atom": 310, "magnetic_order": "ferromagnetic", "kind_of_order_is_decided_in_this_method": false}, "notes_on_the_results": {"notes": ["Every transition is moved up by 1.49 eV, which makes the least direct gap 2.97 eV, as in HSE06. That is also its band gap, to within 0.02 eV.", "The transition across r²SCAN+rVV10's least direct gap, at Γ, is weak: its Kane energy 2|p|²/m is 0.06 eV, as a mean over polarisations. The first transition at that point whose mean Kane energy is 1 eV or more lies 1.93 eV higher.", "Some polarisation reaches 1 per μm at 2.97 eV, but from 3.09 to 3.70 eV none does, and only at 3.87 eV do they all. The first polarisation lies perpendicular to the bc plane and the last at 28° from c, 61° apart. In between, the strongest absorption falls back to 0.00 per μm, at 3.40 eV.", "Up to 10 eV, the mean ε₂, smoothed by 0.1 eV, has peaks of 1.9 at 4.0 eV, 2.6 at 5.5 eV and 5.4 at 6.6 eV.", "Sunlight (AM1.5G) offers 2.1 mA/cm² above the band gap of 2.96 eV, of which a film 500 nm thick on a mirror, with no reflection at its front, absorbs 0.8. With only the radiative loss of a perfect absorber with that gap, a film's efficiency would be 1.8%. That is as uncertain as the absorption near the edge.", "The shift exceeds the gap that it corrects, so the strength of the absorption near the edge is uncertain. Where that absorption is strong, the index is uncertain too, even at long wavelengths. In a magnet one shift for all transitions is crude, and those within an ion's own shell, which colour many such crystals, are missing. Local fields, which are strong in a molecule or a molecular ion, would lower the index most along its bonds, and can halve the birefringence, though they hardly changed a carbonate's.", "A weaker band lies below the main absorption, and the onset at 1 per μm may be either's.", "The remaining notes are on the crystal's structure and ground state.", "Its volume ends 6% smaller than in the measured structure from which it began. The calculation leaves out thermal and zero-point expansion.", "The magnetic order is undecided, since the lowest states are too close to rank with confidence. The spins lie 8.7 Å or more apart and hardly couple, so they would be paramagnetic at all but the lowest temperatures."]}, "run_times": {"this_property": ["HSE06 single point with band energies (57 atoms, 16 k-points, bands at 4 k-points, spin-polarised): 2.9 min on 32 vCPUs (Intel Xeon).", "r²SCAN+rVV10 single point with independent-particle optics (57 atoms, 64 k-points, 255 bands, k·p interpolation between the k-points, spin-polarised): 4.0 min on 16 vCPUs (Intel Xeon).", "r²SCAN+rVV10 single point with independent-particle optics (57 atoms, 64 k-points, 1 k-point for the optics, 70 empty bands, spin-polarised): 6.0 min on 16 vCPUs (Intel Xeon).", "Together these used 4.2 vCPU-hours."]}}